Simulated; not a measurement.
{"formula": "AgInO2", "space_group": "R-3m", "property": "relaxed structure and ground state", "method": {"name": "PBE", "program": "VASP 6.6.1", "in_general": "The crystal is relaxed with density functional theory in VASP, a plane-wave PAW code, using PBE, a GGA functional, with spin. DFT starts from a learned potential's guess (PET-MAD or PET-OMat) where that lies near the starting structure, and from the starting structure too where the guess goes far. A few collinear magnetic orders are tried wherever a moment survives, and the relaxation keeps the starting symmetry unless such an order lowers it. All this is at 0 K, for perfectly ordered crystals, without zero-point energy, spin–orbit coupling, a Hubbard U or long-range dispersion forces. VASP gives the energies, forces and stresses, and our own optimiser moves the atoms and the cell, with the stress corrected for the finite cutoff."}, "values": {"volume_Å3_per_atom": 15.33, "density_g_per_cm3": 6.9, "formation_energy_eV_per_atom": -1.036, "band_gap_eV": 0.22, "least_direct_gap_eV": 0.92, "magnetic_order": "none"}, "structure": {"cell": {"a": 3.336, "c": 19.087}, "sites": [["Ag", "3a", 0, 0, 0], ["In", "3b", 0, 0, 0.5], ["O", "6c", 0, 0, 0.1101]], "relaxed_in": "PBE", "starting_structure": "a measured one from the Crystallography Open Database", "before_relaxation": {"space_group": "R-3m", "cell": {"a": 3.277, "c": 18.878}, "sites": [["Ag", "3a", 0, 0, 0], ["In", "3b", 0, 0, 0.5], ["O", "6c", 0, 0, 0.11]]}}, "measured": ["Measured at an unlisted temperature: a = 3.277 Å and c = 18.878 Å (Köhler and Jansen, Journal of Solid State Chemistry, 1987; COD 1509397). The relaxed volume is 4.8% larger. In the measured cell, the relaxed fractional coordinates put every atom within 0.01 Å of its measured place."], "notes_on_the_results": {"notes": ["Relaxed AgInO₂: space group R-3m, 4 atoms in the primitive cell, 15.33 Å³ per atom, 6.90 g/cm³", "Neighbours: Ag has 2 O at 2.10 Å (180° apart). In has 6 O at 2.21 Å [InO₆ octahedron, angles 82 to 98°]. O has 1 Ag at 2.10 Å and 3 In at 2.21 Å. The shortest Ag–Ag distance is 3.34 Å, In–In 3.34 Å and Ag–In 3.72 Å.", "Formation energy: −1.036 eV per atom, from fcc Ag (space group Fm-3m), tetragonal In (space group I4/mmm) and O₂ molecules.", "Magnetism: no moments. No lower state came from starting with parallel or opposed spins.", "Band gap (PBE): 0.22 eV, indirect, from a point near k = (0.17, 0.42, 1) to Γ. The least direct gap is 0.92 eV, at Γ. Here k is in the reciprocal axes of the conventional cell."]}, "run_times": {"this_calculation": ["VASP, PBE single point, 6 runs: from 9 s (4 atoms, 196 k-points, light settings) to 49 s (8 atoms, 100 k-points, spin-polarised, light settings) on 16 vCPUs (AMD EPYC), summing to 1.8 min.", "The learned potential PET-OMat, finite-difference Hessian to precondition DFT's relaxation (4 atoms): 8 s on 4 vCPUs (AMD EPYC).", "VASP, PBE relaxation (4 atoms, 196 k-points, 3 steps): 32 s on 16 vCPUs (AMD EPYC).", "VASP, PBE single point with band energies (4 atoms, 400 k-points, bands at 247 k-points): 34 s on 16 vCPUs (AMD EPYC).", "Together these used 47 vCPU-minutes."]}}